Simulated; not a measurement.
{"material": "amorphous Y₀.₇Tb₀.₃O₁.₀₉N₀.₂₇ on 4H-SiC", "family": "amorphous insulators on GaN and silicon carbide", "design": {"channel": "4H-SiC", "host": "Y", "guest": "Tb", "share": 0.3, "nitrogen": 0.2}, "what": "one periodic stack of amorphous Y₀.₇Tb₀.₃O₁.₀₉N₀.₂₇ and 4H-SiC(0001), with two interfaces", "formula": "Tb12Y28C120H24N14O51Si120", "method": "Quenched from the melt with the learned potential PET-MAD, and partly relaxed in r²SCAN (our DFT code) with the channel's inner planes held. The barriers use this stack's line-up, HSE06 edges for the channel, and dielectric-dependent PBE0 edges for the vibrating glass. The channel is two mirrored halves, whose backs are capped with hydrogen and face each other across a gap.", "check_against_measurements": {"summary": "Barriers for holes were compared with 18 photoemission values from three groups, mostly of simple oxides on GaN. A change of insulator within one group's values was 0.63 eV off, against 1.03 eV for predicting no change, but among the metal oxides alone it was hardly better than predicting no change. Barriers for electrons failed the same check (1.6 eV off, no better than no change), and oxynitrides, the interface's own dipole and the other properties are unchecked.", "properties": {"barrier for holes": {"bar": "missed, with an error in a change of 0.63 eV, where 0.5 was allowed and predicting no change gives 1.03", "least_change_taken_as_resolved": "0.65 eV"}}, "failed": {"barrier for electrons": "an error in a change of 1.63 eV, against a bar of 0.50 and 1.60 for predicting no change"}}, "known_limit": "Against 12 measured cases on GaN and SiC, ten of this method's conduction edges were within about 0.8 eV, as often high as low. MgO's was about 3 eV too low, and that of an oxide of Al and Ti 1.5 eV too high. So a change in the barrier for electrons between insulators was no better than predicting none. Where our DFT code holds a lanthanide's 4f shell in the core, it uses pslibrary's PAW files with an added f projector. That projector was set by agreement with VASP, so a repeat in VASP isn't wholly independent.", "caveats": ["The learned potential treated Tb as Y. DFT has Tb with its 4f shell in the core, so the edges leave out any 4f levels.", "By our own rule, a cell is partly crystallised if its cations' strongest Bragg peak is over half a perfect crystal's. Glassy ones have 0.15 to 0.4 of it, and some lie between.", "The hybrid's gaps of these glasses can miss those of real films by about 2 eV either way. Silica's is 9.9 eV against a measured 8.9 (Afanas'ev and Stesmans, 2000), and MgO's barriers on GaN are 2.3 eV for holes and 0.1 for electrons, against a measured 1.2 and 2.8 (Supardan and colleagues, 2019)."], "quench_ps": 13.8, "partly_crystallised": false, "strongest_bragg_peak_of_the_cations": 0.484, "barriers_ev": {"electrons": 0.441, "holes": 0.263}, "r2scan_gap_at_one_k_point_ev": 1.235, "largest_force_left_ev_angstrom": 0.063, "structure_from_learned_potential": {"lattice_angstrom": [[9.228, 5.328, 0.0], [-9.228, 5.328, 0.0], [0.0, 0.0, 47.053]], "sites_fractional": [["Si", 0.0029, 0.5021, 0.5836], ["Si", 0.1704, 0.84, 0.5838], ["Si", 0.0039, 0.0021, 0.5732], ["Si", 0.1747, 0.3446, 0.5847], ["Si", 0.3355, 0.6724, 0.5842], ["Si", 0.335, 0.1697, 0.583], ["Si", 0.5069, 0.5078, 0.5852], ["Si", 0.6651, 0.8351, 0.5858], ["Si", 0.5019, 0.0062, 0.5817], ["Si", 0.6717, 0.3382, 0.5754], ["Si", 0.8368, 0.6825, 0.5849], ["Si", 0.8505, 0.1722, 0.5846], ["C", 0.1676, 0.67, 0.57], ["C", 0.3361, 0.0061, 0.5687], ["C", 0.1713, 0.1745, 0.5696], ["C", 0.3401, 0.506, 0.5703], ["C", 0.502, 0.8387, 0.5698], ["C", 0.5024, 0.3371, 0.57], ["C", 0.6678, 0.6714, 0.57], ["C", 0.8341, 0.0003, 0.5691], ["C", 0.6767, 0.1716, 0.5699], ["C", 0.8371, 0.5087, 0.5706], ["C", 0.0043, 0.8353, 0.5675], ["C", 0.0073, 0.3395, 0.5695], ["Si", 0.1673, 0.6671, 0.5297], ["Si", 0.3333, 0.0003, 0.529], ["Si", 0.1678, 0.1687, 0.5284], ["Si", 0.3346, 0.5018, 0.5299], ["Si", 0.4998, 0.8332, 0.5296], ["Si", 0.4999, 0.3342, 0.5287], ["Si", 0.6662, 0.6677, 0.5299], ["Si", 0.8321, 0.9993, 0.5285], ["Si", 0.6688, 0.167, 0.5287], ["Si", 0.8345, 0.5024, 0.5289], ["Si", 0.0002, 0.8325, 0.5279], ["Si", 0.0019, 0.3348, 0.5294], ["C", 0.1667, 0.5, 0.5156], ["C", 0.3333, 0.8333, 0.5156], ["C", 0.1667, 1.0, 0.5156], ["C", 0.3333, 0.3333, 0.5156], ["C", 0.5, 0.6667, 0.5156], ["C", 0.5, 0.1667, 0.5156], ["C", 0.6667, 0.5, 0.5156], ["C", 0.8333, 0.8333, 0.5156], ["C", 0.6667, 1.0, 0.5156], ["C", 0.8333, 0.3333, 0.5156], ["C", 0.0, 0.6667, 0.5156], ["C", 0.0, 0.1667, 0.5156], ["Si", 0.1667, 0.5, 0.4754], ["Si", 0.3333, 0.8333, 0.4754], ["Si", 0.1667, 1.0, 0.4754], ["Si", 0.3333, 0.3333, 0.4754], ["Si", 0.5, 0.6667, 0.4754], ["Si", 0.5, 0.1667, 0.4754], ["Si", 0.6667, 0.5, 0.4754], ["Si", 0.8333, 0.8333, 0.4754], ["Si", 0.6667, 1.0, 0.4754], ["Si", 0.8333, 0.3333, 0.4754], ["Si", 0.0, 0.6667, 0.4754], ["Si", 0.0, 0.1667, 0.4754], ["C", 0.1667, 0.6667, 0.462], ["C", 0.3333, 0.0, 0.462], ["C", 0.1667, 0.1667, 0.462], ["C", 0.3333, 0.5, 0.462], ["C", 0.5, 0.8333, 0.462], ["C", 0.5, 0.3333, 0.462], ["C", 0.6667, 0.6667, 0.462], ["C", 0.8333, 0.0, 0.462], ["C", 0.6667, 0.1667, 0.462], ["C", 0.8333, 0.5, 0.462], ["C", 0.0, 0.8333, 0.462], ["C", 0.0, 0.3333, 0.462], ["Si", 0.1667, 0.6667, 0.4219], ["Si", 0.3333, 0.0, 0.4219], ["Si", 0.1667, 0.1667, 0.4219], ["Si", 0.3333, 0.5, 0.4219], ["Si", 0.5, 0.8333, 0.4219], ["Si", 0.5, 0.3333, 0.4219], ["Si", 0.6667, 0.6667, 0.4219], ["Si", 0.8333, 0.0, 0.4219], ["Si", 0.6667, 0.1667, 0.4219], ["Si", 0.8333, 0.5, 0.4219], ["Si", 0.0, 0.8333, 0.4219], ["Si", 0.0, 0.3333, 0.4219], ["C", 1.0, 0.5, 0.4086], ["C", 0.1667, 0.8333, 0.4086], ["C", 0.0, 0.0, 0.4086], ["C", 0.1667, 0.3333, 0.4086], ["C", 0.3333, 0.6667, 0.4086], ["C", 0.3333, 0.1667, 0.4086], ["C", 0.5, 0.5, 0.4086], ["C", 0.6667, 0.8333, 0.4086], ["C", 0.5, 1.0, 0.4086], ["C", 0.6667, 0.3333, 0.4086], ["C", 0.8333, 0.6667, 0.4086], ["C", 0.8333, 0.1667, 0.4086], ["Si", 1.0, 0.5, 0.3684], ["Si", 0.1667, 0.8333, 0.3684], ["Si", 0.0, 0.0, 0.3684], ["Si", 0.1667, 0.3333, 0.3684], ["Si", 0.3333, 0.6667, 0.3684], ["Si", 0.3333, 0.1667, 0.3684], ["Si", 0.5, 0.5, 0.3684], ["Si", 0.6667, 0.8333, 0.3684], ["Si", 0.5, 1.0, 0.3684], ["Si", 0.6667, 0.3333, 0.3684], ["Si", 0.8333, 0.6667, 0.3684], ["Si", 0.8333, 0.1667, 0.3684], ["C", 0.1667, 0.6667, 0.355], ["C", 0.3333, 0.0, 0.355], ["C", 0.1667, 0.1667, 0.355], ["C", 0.3333, 0.5, 0.355], ["C", 0.5, 0.8333, 0.355], ["C", 0.5, 0.3333, 0.355], ["C", 0.6667, 0.6667, 0.355], ["C", 0.8333, 0.0, 0.355], ["C", 0.6667, 0.1667, 0.355], ["C", 0.8333, 0.5, 0.355], ["C", 0.0, 0.8333, 0.355], ["C", 0.0, 0.3333, 0.355], ["H", 0.1667, 0.6667, 0.3322], ["H", 0.3333, 0.0, 0.3322], ["H", 0.1667, 0.1667, 0.3322], ["H", 0.3333, 0.5, 0.3322], ["H", 0.5, 0.8333, 0.3322], ["H", 0.5, 0.3333, 0.3322], ["H", 0.6667, 0.6667, 0.3322], ["H", 0.8333, 0.0, 0.3322], ["H", 0.6667, 0.1667, 0.3322], ["H", 0.8333, 0.5, 0.3322], ["H", 0.0, 0.8333, 0.3322], ["H", 0.0, 0.3333, 0.3322], ["Si", 0.0005, 0.5007, 0.9999], ["Si", 0.1624, 0.8325, 0.9993], ["Si", 0.004, 0.0017, 0.0007], ["Si", 0.164, 0.3317, 0.9997], ["Si", 0.3296, 0.6674, 0.0017], ["Si", 0.3338, 0.1696, 0.0001], ["Si", 0.4972, 0.5031, 0.998], ["Si", 0.6565, 0.8299, 0.9986], ["Si", 0.4957, 0.0014, 0.9982], ["Si", 0.6637, 0.3391, 0.0004], ["Si", 0.831, 0.669, 0.9992], ["Si", 0.831, 0.1672, 0.9987], ["C", 0.1642, 0.668, 0.0138], ["C", 0.3307, 0.9999, 0.0127], ["C", 0.1677, 0.169, 0.0141], ["C", 0.3306, 0.5002, 0.0131], ["C", 0.4968, 0.8364, 0.0131], ["C", 0.4974, 0.3376, 0.0137], ["C", 0.6631, 0.6677, 0.0125], ["C", 0.8295, 0.9983, 0.0118], ["C", 0.6638, 0.1674, 0.0123], ["C", 0.834, 0.5031, 0.0133], ["C", 0.9984, 0.8328, 0.0138], ["C", 0.9975, 0.3322, 0.013], ["Si", 0.1663, 0.667, 0.0537], ["Si", 0.333, 1.0, 0.0531], ["Si", 0.1671, 0.1673, 0.0537], ["Si", 0.3331, 0.5, 0.0533], ["Si", 0.4995, 0.834, 0.0534], ["Si", 0.4994, 0.3345, 0.0534], ["Si", 0.6661, 0.6668, 0.0529], ["Si", 0.8323, 0.9994, 0.0527], ["Si", 0.6661, 0.1665, 0.0529], ["Si", 0.8336, 0.5008, 0.0533], ["Si", 0.9998, 0.833, 0.0535], ["Si", 0.9992, 0.3328, 0.0532], ["C", 0.1667, 0.5, 0.0668], ["C", 0.3333, 0.8333, 0.0668], ["C", 0.1667, 1.0, 0.0668], ["C", 0.3333, 0.3333, 0.0668], ["C", 0.5, 0.6667, 0.0668], ["C", 0.5, 0.1667, 0.0668], ["C", 0.6667, 0.5, 0.0668], ["C", 0.8333, 0.8333, 0.0668], ["C", 0.6667, 1.0, 0.0668], ["C", 0.8333, 0.3333, 0.0668], ["C", 0.0, 0.6667, 0.0668], ["C", 0.0, 0.1667, 0.0668], ["Si", 0.1667, 0.5, 0.107], ["Si", 0.3333, 0.8333, 0.107], ["Si", 0.1667, 1.0, 0.107], ["Si", 0.3333, 0.3333, 0.107], ["Si", 0.5, 0.6667, 0.107], ["Si", 0.5, 0.1667, 0.107], ["Si", 0.6667, 0.5, 0.107], ["Si", 0.8333, 0.8333, 0.107], ["Si", 0.6667, 1.0, 0.107], ["Si", 0.8333, 0.3333, 0.107], ["Si", 0.0, 0.6667, 0.107], ["Si", 0.0, 0.1667, 0.107], ["C", 0.1667, 0.6667, 0.1204], ["C", 0.3333, 0.0, 0.1204], ["C", 0.1667, 0.1667, 0.1204], ["C", 0.3333, 0.5, 0.1204], ["C", 0.5, 0.8333, 0.1204], ["C", 0.5, 0.3333, 0.1204], ["C", 0.6667, 0.6667, 0.1204], ["C", 0.8333, 0.0, 0.1204], ["C", 0.6667, 0.1667, 0.1204], ["C", 0.8333, 0.5, 0.1204], ["C", 0.0, 0.8333, 0.1204], ["C", 0.0, 0.3333, 0.1204], ["Si", 0.1667, 0.6667, 0.1605], ["Si", 0.3333, 0.0, 0.1605], ["Si", 0.1667, 0.1667, 0.1605], ["Si", 0.3333, 0.5, 0.1605], ["Si", 0.5, 0.8333, 0.1605], ["Si", 0.5, 0.3333, 0.1605], ["Si", 0.6667, 0.6667, 0.1605], ["Si", 0.8333, 0.0, 0.1605], ["Si", 0.6667, 0.1667, 0.1605], ["Si", 0.8333, 0.5, 0.1605], ["Si", 0.0, 0.8333, 0.1605], ["Si", 0.0, 0.3333, 0.1605], ["C", 1.0, 0.5, 0.1738], ["C", 0.1667, 0.8333, 0.1738], ["C", 0.0, 0.0, 0.1738], ["C", 0.1667, 0.3333, 0.1738], ["C", 0.3333, 0.6667, 0.1738], ["C", 0.3333, 0.1667, 0.1738], ["C", 0.5, 0.5, 0.1738], ["C", 0.6667, 0.8333, 0.1738], ["C", 0.5, 1.0, 0.1738], ["C", 0.6667, 0.3333, 0.1738], ["C", 0.8333, 0.6667, 0.1738], ["C", 0.8333, 0.1667, 0.1738], ["Si", 1.0, 0.5, 0.214], ["Si", 0.1667, 0.8333, 0.214], ["Si", 0.0, 0.0, 0.214], ["Si", 0.1667, 0.3333, 0.214], ["Si", 0.3333, 0.6667, 0.214], ["Si", 0.3333, 0.1667, 0.214], ["Si", 0.5, 0.5, 0.214], ["Si", 0.6667, 0.8333, 0.214], ["Si", 0.5, 1.0, 0.214], ["Si", 0.6667, 0.3333, 0.214], ["Si", 0.8333, 0.6667, 0.214], ["Si", 0.8333, 0.1667, 0.214], ["C", 0.1667, 0.6667, 0.2274], ["C", 0.3333, 0.0, 0.2274], ["C", 0.1667, 0.1667, 0.2274], ["C", 0.3333, 0.5, 0.2274], ["C", 0.5, 0.8333, 0.2274], ["C", 0.5, 0.3333, 0.2274], ["C", 0.6667, 0.6667, 0.2274], ["C", 0.8333, 0.0, 0.2274], ["C", 0.6667, 0.1667, 0.2274], ["C", 0.8333, 0.5, 0.2274], ["C", 0.0, 0.8333, 0.2274], ["C", 0.0, 0.3333, 0.2274], ["H", 0.1667, 0.6667, 0.2502], ["H", 0.3333, 0.0, 0.2502], ["H", 0.1667, 0.1667, 0.2502], ["H", 0.3333, 0.5, 0.2502], ["H", 0.5, 0.8333, 0.2502], ["H", 0.5, 0.3333, 0.2502], ["H", 0.6667, 0.6667, 0.2502], ["H", 0.8333, 0.0, 0.2502], ["H", 0.6667, 0.1667, 0.2502], ["H", 0.8333, 0.5, 0.2502], ["H", 0.0, 0.8333, 0.2502], ["H", 0.0, 0.3333, 0.2502], ["O", 0.9354, 0.1262, 0.9119], ["O", 0.4284, 0.0468, 0.7836], ["O", 0.4539, 0.5655, 0.6793], ["N", 0.841, 0.2774, 0.8421], ["O", 0.8186, 0.5822, 0.6755], ["O", 0.0331, 0.7055, 0.7979], ["O", 0.6573, 0.3493, 0.9666], ["N", 0.2815, 0.8327, 0.7369], ["Y", 0.981, 0.4886, 0.8199], ["Y", 0.6827, 0.625, 0.8934], ["O", 0.4655, 0.5826, 0.8316], ["Y", 0.4646, 0.8566, 0.7636], ["Y", 0.9443, 0.1504, 0.822], ["N", 0.7504, 0.0556, 0.7912], ["O", 0.332, 0.1815, 0.6176], ["Y", 0.0559, 0.0243, 0.707], ["Y", 0.3132, 0.4877, 0.8707], ["O", 0.13, 0.5856, 0.6736], ["Y", 0.0271, 0.0316, 0.884], ["O", 0.1834, 0.2485, 0.8575], ["O", 0.2767, 0.795, 0.9104], ["Tb", 0.013, 0.3395, 0.6516], ["O", 0.1697, 0.9086, 0.6826], ["O", 0.2269, 0.1175, 0.9107], ["Y", 0.3585, 0.6961, 0.6624], ["Tb", 0.2974, 0.4699, 0.7966], ["N", 0.7306, 0.3712, 0.7868], ["Tb", 0.8298, 0.9149, 0.7663], ["O", 0.8902, 0.812, 0.9103], ["Tb", 0.9521, 0.9982, 0.6362], ["Y", 0.8495, 0.2694, 0.7597], ["O", 0.0232, 0.9959, 0.7969], ["Tb", 0.3364, 0.0159, 0.6453], ["O", 0.5072, 0.0317, 0.616], ["O", 0.5086, 0.1514, 0.9038], ["Y", 0.2742, 0.8097, 0.8631], ["O", 0.3397, 0.1716, 0.9656], ["Y", 0.3902, 0.0297, 0.7095], ["Y", 0.8412, 0.9422, 0.9412], ["O", 0.0188, 0.0053, 0.9668], ["Y", 0.0032, 0.6686, 0.6442], ["O", 0.3329, 0.6744, 0.6185], ["O", 0.4739, 0.9316, 0.6738], ["Tb", 0.3637, 0.1892, 0.8711], ["O", 0.9068, 0.4761, 0.7311], ["Y", 0.4142, 0.7112, 0.93], ["Y", 0.0798, 0.701, 0.7126], ["Tb", 0.511, 0.6013, 0.7279], ["O", 0.2779, 0.1165, 0.7359], ["O", 0.0158, 0.5075, 0.9654], ["Y", 0.0168, 0.3446, 0.932], ["N", 0.6706, 0.8466, 0.6217], ["O", 0.4845, 0.5067, 0.9635], ["O", 0.8529, 0.9404, 0.8496], ["O", 0.6239, 0.1657, 0.7289], ["O", 0.8337, 0.6755, 0.9649], ["O", 0.1606, 0.9347, 0.8583], ["Y", 0.5022, 0.2634, 0.7613], ["O", 0.1874, 0.3528, 0.6193], ["O", 0.6339, 0.8246, 0.9637], ["N", 0.1669, 0.8561, 0.6191], ["O", 0.919, 0.1066, 0.7333], ["Y", 0.6706, 0.2129, 0.9379], ["Y", 0.9434, 0.8049, 0.8275], ["O", 0.2499, 0.4845, 0.9159], ["Y", 0.8337, 0.594, 0.762], ["O", 0.0489, 0.3606, 0.7927], ["O", 0.9888, 0.4882, 0.6183], ["O", 0.622, 0.472, 0.7337], ["Y", 0.6715, 0.0334, 0.6432], ["Tb", 0.7152, 0.3729, 0.6973], ["Y", 0.1756, 0.9311, 0.7696], ["O", 0.5462, 0.2736, 0.8426], ["N", 0.8519, 0.7162, 0.6198], ["Tb", 0.6169, 0.1402, 0.8162], ["Tb", 0.6079, 0.8184, 0.846], ["O", 0.4199, 0.3678, 0.7889], ["Y", 0.6874, 0.6823, 0.6522], ["O", 0.4602, 0.2284, 0.6753], ["N", 0.8575, 0.4155, 0.9154], ["Y", 0.6134, 0.4843, 0.8191], ["Y", 0.3358, 0.3338, 0.9358], ["O", 0.7987, 0.2324, 0.6753], ["O", 0.4917, 0.0033, 0.963], ["O", 0.1903, 0.5879, 0.8463], ["Y", 0.3101, 0.9963, 0.9345], ["O", 0.5146, 0.5012, 0.6201], ["N", 0.6248, 0.8325, 0.736], ["Y", 0.7422, 0.3559, 0.873], ["O", 0.4834, 0.9252, 0.842], ["O", 0.1629, 0.3268, 0.9652], ["Tb", 0.7304, 0.0185, 0.7063], ["O", 0.4615, 0.4101, 0.8923], ["O", 0.8314, 0.1687, 0.9635], ["Tb", 0.3515, 0.3384, 0.6521], ["O", 0.157, 0.8232, 0.9645], ["N", 0.787, 0.5843, 0.8547], ["O", 0.1196, 0.1937, 0.6676], ["N", 0.8784, 0.1645, 0.6197], ["O", 0.3762, 0.6142, 0.7629], ["N", 0.5357, 0.722, 0.8899], ["Y", 0.9698, 0.645, 0.9362], ["N", 0.9785, 0.8238, 0.739], ["O", 0.7527, 0.6999, 0.7944], ["N", 0.8274, 0.9277, 0.6747]]}, "structure_after_r2scan": {"lattice_angstrom": [[9.228, 5.328, 0.0], [-9.228, 5.328, 0.0], [0.0, 0.0, 47.053]], "sites_fractional": [["Si", 0.0017, 0.4975, 0.5837], ["Si", 0.1675, 0.8357, 0.5838], ["Si", 0.0037, 0.0006, 0.5733], ["Si", 0.1739, 0.3412, 0.5848], ["Si", 0.3346, 0.6697, 0.5842], ["Si", 0.3353, 0.1654, 0.5827], ["Si", 0.505, 0.5031, 0.585], ["Si", 0.6649, 0.8299, 0.5857], ["Si", 0.5009, 0.0024, 0.5814], ["Si", 0.6706, 0.3349, 0.5756], ["Si", 0.8348, 0.6754, 0.5848], ["Si", 0.8489, 0.1676, 0.5843], ["C", 0.1664, 0.6667, 0.57], ["C", 0.3349, 0.0017, 0.5686], ["C", 0.1714, 0.1719, 0.5696], ["C", 0.339, 0.5034, 0.5704], ["C", 0.5018, 0.8355, 0.5698], ["C", 0.5015, 0.334, 0.5697], ["C", 0.6669, 0.6668, 0.5698], ["C", 0.8333, 0.9971, 0.5686], ["C", 0.6751, 0.1685, 0.5698], ["C", 0.8366, 0.5046, 0.5702], ["C", 0.0022, 0.8331, 0.5677], ["C", 0.0063, 0.3357, 0.5695], ["Si", 0.1672, 0.6665, 0.5299], ["Si", 0.3331, 0.9994, 0.529], ["Si", 0.1679, 0.1683, 0.5284], ["Si", 0.3344, 0.5016, 0.53], ["Si", 0.4997, 0.8324, 0.5297], ["Si", 0.5, 0.3336, 0.5287], ["Si", 0.6659, 0.6668, 0.5299], ["Si", 0.8321, 0.9986, 0.5285], ["Si", 0.6687, 0.1669, 0.5287], ["Si", 0.8341, 0.5015, 0.5289], ["Si", 0.9996, 0.8322, 0.5281], ["Si", 0.0019, 0.3343, 0.5296], ["C", 0.1667, 0.5, 0.5156], ["C", 0.3333, 0.8333, 0.5156], ["C", 0.1667, 1.0, 0.5156], ["C", 0.3333, 0.3333, 0.5156], ["C", 0.5, 0.6667, 0.5156], ["C", 0.5, 0.1667, 0.5156], ["C", 0.6667, 0.5, 0.5156], ["C", 0.8333, 0.8333, 0.5156], ["C", 0.6667, 1.0, 0.5156], ["C", 0.8333, 0.3333, 0.5156], ["C", 0.0, 0.6667, 0.5156], ["C", 0.0, 0.1667, 0.5156], ["Si", 0.1667, 0.5, 0.4754], ["Si", 0.3333, 0.8333, 0.4754], ["Si", 0.1667, 1.0, 0.4754], ["Si", 0.3333, 0.3333, 0.4754], ["Si", 0.5, 0.6667, 0.4754], ["Si", 0.5, 0.1667, 0.4754], ["Si", 0.6667, 0.5, 0.4754], ["Si", 0.8333, 0.8333, 0.4754], ["Si", 0.6667, 1.0, 0.4754], ["Si", 0.8333, 0.3333, 0.4754], ["Si", 0.0, 0.6667, 0.4754], ["Si", 0.0, 0.1667, 0.4754], ["C", 0.1667, 0.6667, 0.462], ["C", 0.3333, 0.0, 0.462], ["C", 0.1667, 0.1667, 0.462], ["C", 0.3333, 0.5, 0.462], ["C", 0.5, 0.8333, 0.462], ["C", 0.5, 0.3333, 0.462], ["C", 0.6667, 0.6667, 0.462], ["C", 0.8333, 0.0, 0.462], ["C", 0.6667, 0.1667, 0.462], ["C", 0.8333, 0.5, 0.462], ["C", 0.0, 0.8333, 0.462], ["C", 0.0, 0.3333, 0.462], ["Si", 0.1667, 0.6667, 0.4219], ["Si", 0.3333, 0.0, 0.4219], ["Si", 0.1667, 0.1667, 0.4219], ["Si", 0.3333, 0.5, 0.4219], ["Si", 0.5, 0.8333, 0.4219], ["Si", 0.5, 0.3333, 0.4219], ["Si", 0.6667, 0.6667, 0.4219], ["Si", 0.8333, 0.0, 0.4219], ["Si", 0.6667, 0.1667, 0.4219], ["Si", 0.8333, 0.5, 0.4219], ["Si", 0.0, 0.8333, 0.4219], ["Si", 0.0, 0.3333, 0.4219], ["C", 1.0, 0.5, 0.4086], ["C", 0.1667, 0.8333, 0.4086], ["C", 0.0, 0.0, 0.4086], ["C", 0.1667, 0.3333, 0.4086], ["C", 0.3333, 0.6667, 0.4086], ["C", 0.3333, 0.1667, 0.4086], ["C", 0.5, 0.5, 0.4086], ["C", 0.6667, 0.8333, 0.4086], ["C", 0.5, 1.0, 0.4086], ["C", 0.6667, 0.3333, 0.4086], ["C", 0.8333, 0.6667, 0.4086], ["C", 0.8333, 0.1667, 0.4086], ["Si", 1.0, 0.5, 0.3684], ["Si", 0.1667, 0.8333, 0.3684], ["Si", 0.0, 0.0, 0.3684], ["Si", 0.1667, 0.3333, 0.3684], ["Si", 0.3333, 0.6667, 0.3684], ["Si", 0.3333, 0.1667, 0.3684], ["Si", 0.5, 0.5, 0.3684], ["Si", 0.6667, 0.8333, 0.3684], ["Si", 0.5, 1.0, 0.3684], ["Si", 0.6667, 0.3333, 0.3684], ["Si", 0.8333, 0.6667, 0.3684], ["Si", 0.8333, 0.1667, 0.3684], ["C", 0.1667, 0.6667, 0.355], ["C", 0.3333, 0.0, 0.355], ["C", 0.1667, 0.1667, 0.355], ["C", 0.3333, 0.5, 0.355], ["C", 0.5, 0.8333, 0.355], ["C", 0.5, 0.3333, 0.355], ["C", 0.6667, 0.6667, 0.355], ["C", 0.8333, 0.0, 0.355], ["C", 0.6667, 0.1667, 0.355], ["C", 0.8333, 0.5, 0.355], ["C", 0.0, 0.8333, 0.355], ["C", 0.0, 0.3333, 0.355], ["H", 0.1667, 0.6667, 0.3322], ["H", 0.3333, 0.0, 0.3322], ["H", 0.1667, 0.1667, 0.3322], ["H", 0.3333, 0.5, 0.3322], ["H", 0.5, 0.8333, 0.3322], ["H", 0.5, 0.3333, 0.3322], ["H", 0.6667, 0.6667, 0.3322], ["H", 0.8333, 0.0, 0.3322], ["H", 0.6667, 0.1667, 0.3322], ["H", 0.8333, 0.5, 0.3322], ["H", 0.0, 0.8333, 0.3322], ["H", 0.0, 0.3333, 0.3322], ["Si", 0.9995, 0.4944, 0.9998], ["Si", 0.1608, 0.8301, 0.9994], ["Si", 0.002, 0.9994, 0.0005], ["Si", 0.161, 0.3259, 0.9997], ["Si", 0.3286, 0.6642, 0.0081], ["Si", 0.3324, 0.164, 1.0], ["Si", 0.4961, 0.4997, 0.9972], ["Si", 0.6575, 0.8272, 0.9984], ["Si", 0.4952, 0.0001, 0.9988], ["Si", 0.6634, 0.3378, 1.0], ["Si", 0.8314, 0.6671, 0.9991], ["Si", 0.83, 0.1644, 0.999], ["C", 0.1624, 0.6646, 0.0138], ["C", 0.3293, 0.9959, 0.013], ["C", 0.1671, 0.1656, 0.014], ["C", 0.3294, 0.4969, 0.0129], ["C", 0.4965, 0.8334, 0.0131], ["C", 0.496, 0.3347, 0.0131], ["C", 0.662, 0.6641, 0.0121], ["C", 0.828, 0.9958, 0.012], ["C", 0.6632, 0.1662, 0.0124], ["C", 0.8345, 0.5011, 0.0128], ["C", 0.9976, 0.8309, 0.0138], ["C", 0.9969, 0.3287, 0.0134], ["Si", 0.1652, 0.6665, 0.0544], ["Si", 0.3324, 0.9996, 0.0531], ["Si", 0.1667, 0.1663, 0.0535], ["Si", 0.3328, 0.4985, 0.054], ["Si", 0.5003, 0.8343, 0.0541], ["Si", 0.4995, 0.3342, 0.053], ["Si", 0.6663, 0.6659, 0.0526], ["Si", 0.8323, 0.9988, 0.0527], ["Si", 0.6659, 0.1669, 0.0528], ["Si", 0.8335, 0.5001, 0.053], ["Si", 0.9997, 0.8331, 0.0533], ["Si", 0.9987, 0.3316, 0.0533], ["C", 0.1667, 0.5, 0.0668], ["C", 0.3333, 0.8333, 0.0668], ["C", 0.1667, 1.0, 0.0668], ["C", 0.3333, 0.3333, 0.0668], ["C", 0.5, 0.6667, 0.0668], ["C", 0.5, 0.1667, 0.0668], ["C", 0.6667, 0.5, 0.0668], ["C", 0.8333, 0.8333, 0.0668], ["C", 0.6667, 1.0, 0.0668], ["C", 0.8333, 0.3333, 0.0668], ["C", 0.0, 0.6667, 0.0668], ["C", 0.0, 0.1667, 0.0668], ["Si", 0.1667, 0.5, 0.107], ["Si", 0.3333, 0.8333, 0.107], ["Si", 0.1667, 1.0, 0.107], ["Si", 0.3333, 0.3333, 0.107], ["Si", 0.5, 0.6667, 0.107], ["Si", 0.5, 0.1667, 0.107], ["Si", 0.6667, 0.5, 0.107], ["Si", 0.8333, 0.8333, 0.107], ["Si", 0.6667, 1.0, 0.107], ["Si", 0.8333, 0.3333, 0.107], ["Si", 0.0, 0.6667, 0.107], ["Si", 0.0, 0.1667, 0.107], ["C", 0.1667, 0.6667, 0.1204], ["C", 0.3333, 0.0, 0.1204], ["C", 0.1667, 0.1667, 0.1204], ["C", 0.3333, 0.5, 0.1204], ["C", 0.5, 0.8333, 0.1204], ["C", 0.5, 0.3333, 0.1204], ["C", 0.6667, 0.6667, 0.1204], ["C", 0.8333, 0.0, 0.1204], ["C", 0.6667, 0.1667, 0.1204], ["C", 0.8333, 0.5, 0.1204], ["C", 0.0, 0.8333, 0.1204], ["C", 0.0, 0.3333, 0.1204], ["Si", 0.1667, 0.6667, 0.1605], ["Si", 0.3333, 0.0, 0.1605], ["Si", 0.1667, 0.1667, 0.1605], ["Si", 0.3333, 0.5, 0.1605], ["Si", 0.5, 0.8333, 0.1605], ["Si", 0.5, 0.3333, 0.1605], ["Si", 0.6667, 0.6667, 0.1605], ["Si", 0.8333, 0.0, 0.1605], ["Si", 0.6667, 0.1667, 0.1605], ["Si", 0.8333, 0.5, 0.1605], ["Si", 0.0, 0.8333, 0.1605], ["Si", 0.0, 0.3333, 0.1605], ["C", 1.0, 0.5, 0.1738], ["C", 0.1667, 0.8333, 0.1738], ["C", 0.0, 0.0, 0.1738], ["C", 0.1667, 0.3333, 0.1738], ["C", 0.3333, 0.6667, 0.1738], ["C", 0.3333, 0.1667, 0.1738], ["C", 0.5, 0.5, 0.1738], ["C", 0.6667, 0.8333, 0.1738], ["C", 0.5, 1.0, 0.1738], ["C", 0.6667, 0.3333, 0.1738], ["C", 0.8333, 0.6667, 0.1738], ["C", 0.8333, 0.1667, 0.1738], ["Si", 1.0, 0.5, 0.214], ["Si", 0.1667, 0.8333, 0.214], ["Si", 0.0, 0.0, 0.214], ["Si", 0.1667, 0.3333, 0.214], ["Si", 0.3333, 0.6667, 0.214], ["Si", 0.3333, 0.1667, 0.214], ["Si", 0.5, 0.5, 0.214], ["Si", 0.6667, 0.8333, 0.214], ["Si", 0.5, 1.0, 0.214], ["Si", 0.6667, 0.3333, 0.214], ["Si", 0.8333, 0.6667, 0.214], ["Si", 0.8333, 0.1667, 0.214], ["C", 0.1667, 0.6667, 0.2274], ["C", 0.3333, 0.0, 0.2274], ["C", 0.1667, 0.1667, 0.2274], ["C", 0.3333, 0.5, 0.2274], ["C", 0.5, 0.8333, 0.2274], ["C", 0.5, 0.3333, 0.2274], ["C", 0.6667, 0.6667, 0.2274], ["C", 0.8333, 0.0, 0.2274], ["C", 0.6667, 0.1667, 0.2274], ["C", 0.8333, 0.5, 0.2274], ["C", 0.0, 0.8333, 0.2274], ["C", 0.0, 0.3333, 0.2274], ["H", 0.1667, 0.6667, 0.2502], ["H", 0.3333, 0.0, 0.2502], ["H", 0.1667, 0.1667, 0.2502], ["H", 0.3333, 0.5, 0.2502], ["H", 0.5, 0.8333, 0.2502], ["H", 0.5, 0.3333, 0.2502], ["H", 0.6667, 0.6667, 0.2502], ["H", 0.8333, 0.0, 0.2502], ["H", 0.6667, 0.1667, 0.2502], ["H", 0.8333, 0.5, 0.2502], ["H", 0.0, 0.8333, 0.2502], ["H", 0.0, 0.3333, 0.2502], ["O", 0.9317, 0.0912, 0.913], ["O", 0.4194, 0.0093, 0.7831], ["O", 0.4463, 0.5412, 0.679], ["N", 0.8357, 0.2394, 0.8418], ["O", 0.806, 0.5524, 0.6743], ["O", 0.0237, 0.6669, 0.797], ["O", 0.6598, 0.3518, 0.966], ["N", 0.2761, 0.7976, 0.7358], ["Y", 0.9739, 0.4514, 0.8193], ["Y", 0.6812, 0.5849, 0.8917], ["O", 0.4615, 0.5437, 0.8322], ["Y", 0.4574, 0.8224, 0.7628], ["Y", 0.9374, 0.1138, 0.8209], ["N", 0.7445, 0.0201, 0.7907], ["O", 0.3347, 0.1717, 0.6173], ["Y", 0.0485, 0.9893, 0.7068], ["Y", 0.305, 0.4495, 0.8699], ["O", 0.1245, 0.5617, 0.6731], ["Y", 0.023, 0.0017, 0.8836], ["O", 0.1789, 0.2142, 0.8571], ["O", 0.2842, 0.771, 0.911], ["Tb", 0.0087, 0.321, 0.6517], ["O", 0.1612, 0.8745, 0.6821], ["O", 0.2223, 0.0889, 0.9109], ["Y", 0.3524, 0.6734, 0.6623], ["Tb", 0.2905, 0.435, 0.7973], ["N", 0.7226, 0.3336, 0.7863], ["Tb", 0.8215, 0.8767, 0.7657], ["O", 0.8912, 0.7734, 0.909], ["Tb", 0.9407, 0.9717, 0.635], ["Y", 0.8419, 0.2339, 0.7593], ["O", 0.0169, 0.9577, 0.7963], ["Tb", 0.3332, 0.0003, 0.6452], ["O", 0.5073, 0.0245, 0.6157], ["O", 0.5084, 0.1269, 0.904], ["Y", 0.2694, 0.7736, 0.8635], ["O", 0.3396, 0.1575, 0.9654], ["Y", 0.3819, 0.9944, 0.7093], ["Y", 0.8374, 0.8949, 0.9405], ["O", 0.0138, 0.0018, 0.9667], ["Y", 0.0021, 0.6581, 0.645], ["O", 0.3325, 0.6736, 0.6184], ["O", 0.4684, 0.9074, 0.6729], ["Tb", 0.3579, 0.1545, 0.8706], ["O", 0.8984, 0.4421, 0.7306], ["Y", 0.4209, 0.6794, 0.9282], ["Y", 0.0722, 0.6667, 0.7126], ["Tb", 0.499, 0.5638, 0.728], ["O", 0.2706, 0.081, 0.7357], ["O", 0.0209, 0.4984, 0.9655], ["Y", 0.0091, 0.3157, 0.9319], ["N", 0.6748, 0.8371, 0.6215], ["O", 0.4733, 0.5014, 0.9626], ["O", 0.8505, 0.9052, 0.8491], ["O", 0.614, 0.128, 0.7288], ["O", 0.8352, 0.6776, 0.9644], ["O", 0.1591, 0.9012, 0.8585], ["Y", 0.4937, 0.2261, 0.7609], ["O", 0.1865, 0.3463, 0.6193], ["O", 0.6316, 0.8167, 0.9636], ["N", 0.1573, 0.8472, 0.6189], ["O", 0.9114, 0.0707, 0.7331], ["Y", 0.6674, 0.2033, 0.939], ["Y", 0.9388, 0.7691, 0.8269], ["O", 0.2448, 0.4552, 0.9148], ["Y", 0.8263, 0.5579, 0.7616], ["O", 0.0406, 0.3235, 0.7923], ["O", 0.9864, 0.4804, 0.6182], ["O", 0.6146, 0.4375, 0.7336], ["Y", 0.6666, 0.0191, 0.6427], ["Tb", 0.7038, 0.3427, 0.6969], ["Y", 0.1675, 0.8964, 0.7692], ["O", 0.5426, 0.2385, 0.8424], ["N", 0.8485, 0.7005, 0.6199], ["Tb", 0.6094, 0.1014, 0.8157], ["Tb", 0.6046, 0.7819, 0.8453], ["O", 0.414, 0.3338, 0.7881], ["Y", 0.6819, 0.6576, 0.6521], ["O", 0.4544, 0.2055, 0.6756], ["N", 0.8547, 0.395, 0.9149], ["Y", 0.6088, 0.4463, 0.8182], ["Y", 0.3275, 0.3086, 0.9355], ["O", 0.7917, 0.2049, 0.6755], ["O", 0.492, 0.9972, 0.9639], ["O", 0.1872, 0.5526, 0.8455], ["Y", 0.3121, 0.973, 0.9343], ["O", 0.5092, 0.4909, 0.6197], ["N", 0.6167, 0.7964, 0.7349], ["Y", 0.7367, 0.3172, 0.8723], ["O", 0.4756, 0.8849, 0.8416], ["O", 0.163, 0.3193, 0.9654], ["Tb", 0.7241, 0.9867, 0.7059], ["O", 0.4557, 0.3774, 0.8926], ["O", 0.8302, 0.1692, 0.9641], ["Tb", 0.345, 0.3195, 0.6523], ["O", 0.1542, 0.8114, 0.9648], ["N", 0.7826, 0.5456, 0.8535], ["O", 0.1141, 0.1695, 0.6663], ["N", 0.8728, 0.1526, 0.6193], ["O", 0.3713, 0.5826, 0.7638], ["N", 0.54, 0.6915, 0.8901], ["Y", 0.9648, 0.6228, 0.9361], ["N", 0.9722, 0.7901, 0.7382], ["O", 0.7463, 0.6638, 0.794], ["N", 0.8281, 0.8995, 0.6744]]}, "definitions": "The barrier for holes is the channel's valence edge less the insulator's, and that for electrons is the insulator's conduction edge less the channel's. By our own rule, the glass's valence edge passes over one filled level for every 20 anions, which in oxides usually puts it 0.2 to 0.7 eV under the highest, and with nitrogen can put it further. Its conduction edge passes over up to as many empty levels that are spread over fewer than ten atoms.", "run_times": ["r²SCAN and HSE06 on the channel's crystal in our DFT code (8 atoms): 8 s on 16 vCPUs (Intel Xeon).", "melt, quench and vibrations of the glass with PET-MAD, 6 runs (97 atoms): 1,461 to 2,241 s each on 4 vCPUs (AMD EPYC).", "r²SCAN relaxation of the glass in our DFT code, 6 runs (97 atoms): 212 to 545 s each on 16 vCPUs (Intel Xeon).", "levels of the glass in our DFT code, once with HSE06 and twice with dielectric-dependent PBE0, 6 runs (97 atoms): 328 to 853 s each on 16 vCPUs (Intel Xeon).", "melt and quench of the insulator on the channel with PET-MAD, 10 runs (273 atoms): 645 to 2,312 s each on 16 vCPUs (AMD EPYC, Intel Xeon).", "r²SCAN relaxation of the stack in our DFT code, 10 runs (369 atoms): 229 to 642 s each on 16 vCPUs (Intel Xeon)."]}